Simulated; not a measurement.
{"formula": "SrV4O10", "space_group": "P-1", "property": "a calculation that gave no result", "of": {"calculation": "the phonons' Boltzmann equation", "settings": {"functional": "r2SCAN+U", "temperature": 300, "grain": 100}}, "method": {"name": "the phonons' Boltzmann equation, for the crystal as relaxed in r²SCAN+U (U = 1 eV on V)", "program": "dft"}, "notes": ["The remaining notes are on the crystal's structure and ground state.", "r²SCAN+U can choose the wrong magnetic order, or give one to a crystal that really has none.", "A U can give moments to a compound with one d electron that really has none, as it does the metal SrVO₃, and VO₂, whose ions really pair."], "caution": "The crystal's structure or ground state is in some doubt; see the notes after the results.", "structure": {"cell": {"a": 6.155, "b": 7.34, "c": 8.951, "alpha": 89.88, "beta": 87.73, "gamma": 72.61}, "sites": [["Sr", "2i", 0.1812, 0.2065, 0.0158], ["V", "2i", 0.1188, 0.9655, 0.6609], ["V", "2i", 0.1335, 0.4709, 0.6604], ["V", "2i", 0.4578, 0.3808, 0.3394], ["V", "2i", 0.4736, 0.8872, 0.3359], ["O", "2i", 0.075, 0.4938, 0.8424], ["O", "2i", 0.0836, 0.9644, 0.8447], ["O", "2i", 0.1564, 0.9655, 0.397], ["O", "2i", 0.1743, 0.4532, 0.4095], ["O", "2i", 0.198, 0.1934, 0.6458], ["O", "2i", 0.2044, 0.7052, 0.6292], ["O", "2i", 0.4344, 0.3631, 0.1625], ["O", "2i", 0.4506, 0.9186, 0.1544], ["O", "2i", 0.4698, 0.8777, 0.6019], ["O", "2i", 0.4704, 0.3874, 0.6327]], "relaxed_in": "r²SCAN+U (U = 1 eV on V)", "starting_structure": "a calculated one from the Materials Project"}, "ground_state": {"method": "r²SCAN+U", "program": "dft", "energy_above_hull_meV_per_atom": 0, "magnetic_order": "ferromagnetic", "kind_of_order_is_decided_in_this_method": false}, "notes_on_the_results": {"notes": ["The conductivity isn't settled, since in 1 of the first 2 pairs of displaced supercells the electrons settled with other magnetic moments than the crystal's at rest.", "The remaining notes are on the crystal's structure and ground state.", "The magnetic order is undecided, since the lowest states are too close to rank with confidence."]}, "run_times": {"this_calculation": ["Drawing of randomly displaced supercells: 6 s on 4 vCPUs (Intel Xeon).", "r²SCAN+U single point, 2 runs (150 atoms, 6 k-points, spin-polarised): 7 s each on one H100 GPU.", "r²SCAN+U single point, 2 runs (90 atoms, 2×2×2 k-mesh, spin-polarised): 2.7 min each on 4 vCPUs.", "Together these used 22 vCPU-minutes and 14 s of an H100."]}}